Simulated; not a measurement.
{"formula": "Ca2MgMoN4", "space_group": "Pmn2_1", "property": "electric field gradients and quadrupole couplings", "method": {"name": "r²SCAN", "program": "dft", "known_error": "In our tests on 74 crystals, 83 quadrupole couplings of various elements lay typically 10% from the measured ones, and within 25% four times in five, though small ones can be far off."}, "notes": ["The gradients are for atoms at rest. Vzz is the tensor's principal value of largest size. A coupling is the size of eQVzz/h, for the isotope's tabulated quadrupole moment Q (Stone, IAEA, INDC(NDS)-0833, 2021). A site's number counts its element's sites in the structure's order.", "The remaining notes are on the crystal's structure and ground state.", "The gap in r²SCAN is typically 20 to 30% too narrow, by our tests."], "caution": "Some of these results are doubtful; see the notes after them.", "values": {"sites": {"Ca": {"Vzz_1e21_V_per_m2": -2.74, "asymmetry": 0.23, "isotope": "43Ca", "quadrupole_coupling_size_MHz": 2.7, "highest_NQR_line_MHz": 0.576}, "Mg": {"Vzz_1e21_V_per_m2": 0.58, "asymmetry": 0.88, "isotope": "25Mg", "quadrupole_coupling_size_MHz": 2.8, "highest_NQR_line_MHz": 0.754}, "Mo": {"Vzz_1e21_V_per_m2": 7.89, "asymmetry": 0.56, "isotope": "95Mo", "quadrupole_coupling_size_MHz": 4.2, "highest_NQR_line_MHz": 1.19}, "N1": {"Vzz_1e21_V_per_m2": 0.76, "asymmetry": 0.47, "Vzz_axis": "along c", "isotope": "14N", "quadrupole_coupling_size_MHz": 0.377, "highest_NQR_line_MHz": 0.327}, "N2": {"Vzz_1e21_V_per_m2": -0.62, "asymmetry": 0.86, "Vzz_axis": "along a", "isotope": "14N", "quadrupole_coupling_size_MHz": 0.305, "highest_NQR_line_MHz": 0.294}, "N3": {"Vzz_1e21_V_per_m2": 1.36, "asymmetry": 0.68, "Vzz_axis": "at 51° to its shortest bond (to Mo)", "isotope": "14N", "quadrupole_coupling_size_MHz": 0.67, "highest_NQR_line_MHz": 0.616}}}, "structure": {"cell": {"a": 7.074, "b": 6.424, "c": 5.386}, "sites": [["Ca", "4b", 0.2469, 0.1761, 0], ["Mg", "2a", 0, 0.3477, 0.4823], ["Mo", "2a", 0, 0.6615, 0.973], ["N", "2a", 0, 0.3949, 0.1008], ["N", "2a", 0, 0.6385, 0.635], ["N", "4b", 0.2274, 0.8066, 0.0479]], "relaxed_in": "r²SCAN", "starting_structure": "a calculated one from the Alexandria database"}, "ground_state": {"method": "r²SCAN", "program": "dft", "energy_above_hull_meV_per_atom": 35, "magnetic_order": "none"}, "notes_on_the_results": {"notes": ["By Löwdin's projections, N1's p orbital along the axis of Vzz holds 1.47 electrons, and the two across it 1.44 each on average; N2's p orbital along the axis of Vzz holds 1.45 electrons, and the two across it 1.43 each on average; N3's p orbital along the axis of Vzz holds 1.44 electrons, and the two across it 1.46 each on average. These counts move charge from anions to cations, so they compare only between sites with like neighbours, and to about 0.03 electron. In our tests an imbalance of under 0.2 electron followed the gradient poorly.", "Where the asymmetry is near 1, Vzz's sign and axis say little."]}, "run_times": {"this_property": ["r²SCAN single point with electric field gradients (16 atoms, 160 k-points): 30 s on 4 vCPUs (AMD EPYC).", "r²SCAN single point (16 atoms, 160 k-points): 42 s on 4 vCPUs (AMD EPYC).", "Together these used 4.8 vCPU-minutes."]}}